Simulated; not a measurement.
{"material": "amorphous Sn₄₄In₂₉Zn₁₇W₁₀ oxide", "family": "amorphous oxide semiconductors", "design": {"base": "Sn", "second": "In", "second_percent": 29, "third": "Zn", "third_percent": 17, "fourth": "W", "fourth_percent": 10}, "nominal_atomic_percent": {"In": 10.41, "O": 64.09, "Sn": 15.8, "W": 3.59, "Zn": 6.1}, "method": "One cell of this glass, which learned potentials quenched from the melt and DFT then relaxed. One cell's values scatter about the glass's. Springs kept the hot anions from pairing. So fast a quench leaves more disorder than a real glass has, and the composition may really crystallise or unmix. VASP then calculated the cells in r²SCAN+rVV10 at one k-point, without spin. A cell counts as relaxed if no force is over 0.15 eV/Å. A learned potential proposes how the ions follow a strain or a field, and directions in which it slides are pinned. That can leave one cell's modulus a fifth too high. The moduli are Voigt's averages, an upper bound. Neighbours are counted within 1.32 times the cation's usual distance to its three nearest anions, and their means are over the cations. The mean bond length averages each kind of bond's median. The formation energy is from the elements' crystals and molecules, whose runs had their own cutoff and k-meshes, with no correction. The electrons' responses are plain r²SCAN's. ε∞ is from our DFT code, by perturbation theory on a 3×3×3 mesh, with the cells as VASP had relaxed them. The ions' part of κ is VASP's, with Born charges from a finite field at one k-point. The spectrum is VASP's, of independent electrons on a 3×3×3 mesh, with the empty bands raised by HSE06's shift. Tauc's line is fitted where α is 30,000 to 200,000 per cm, and no gap is given where it ends well below the cells' lowest transitions. The index is at 633 nm, from our DFT code's ε∞, with that spectrum's dispersion.", "check_against_measurements": {"summary": "Against measurements on dense films and bulk glasses of oxides and oxynitrides, this method's mean error, and its root-mean-square error in a change, were: density 1% low and 5% (45 cases); Young's modulus 18% low and 21% (29 cases); index 1% high and 3% (34 cases); dielectric constant κ 3% low and 37% (76 cases); Tauc gap 13% low and 23% (31 cases, and 1 with no value). Over amorphous materials of all sorts, they were 1% high and 2% for 50 bond lengths, and 1% high and 13% for 53 coordination numbers. No formation energy or thermal conductivity was compared. Those cases had ε∞ from VASP's finite field at one k-point, so the index and κ with our DFT code's ε∞ haven't been compared with measurements.", "properties": {"density": {"bar": "met", "least_change_taken_as_resolved": "12%"}, "Young's modulus": {"bar": "missed, with an error in a change of 21% (23% among films), against a bar of 11% and 64% for predicting no change", "least_change_taken_as_resolved": "26%"}, "refractive index": {"bar": "missed, with an error in a change of 4.1% among films, against a bar of 3.5% and 19% for predicting no change", "least_change_taken_as_resolved": "7%"}, "dielectric constant κ": {"bar": "missed, with an error in a change of 37% (45% among films), against a bar of 15% and 90% for predicting no change", "least_change_taken_as_resolved": "57%"}, "mean bond length": {"bar": "missed, with an error in a change of 2.7% among films, against a bar of 2% and 22% for predicting no change", "least_change_taken_as_resolved": "4%"}, "mean coordination number": {"bar": "missed, with an error in a change of 13% (15% among films), against a bar of 10% and 69% for predicting no change", "least_change_taken_as_resolved": "17%"}}}, "atoms_in_the_cell": {"In": 10, "O": 62, "Sn": 16, "W": 3, "Zn": 6}, "density_g_per_cm3": 6.429, "youngs_modulus_gpa": 84.07, "mean_coordination": 5.429, "mean_bond_length_angstrom": 2.064, "formation_energy_ev_per_atom": -1.773, "static_dielectric_constant": 16.628, "refractive_index": 2.11, "tauc_gap_ev": 2.658, "bulk_modulus_gpa": 76.49, "shear_modulus_gpa": 31.922, "electronic_dielectric_constant": 4.223, "hse06_gap_between_levels_at_gamma_ev": 2.324, "failures": [], "structure_from_the_learned_potential": {"cubic_cell_side_angstrom": 10.883, "positions_angstrom": {"In": [[3.496, 1.069, 10.068], [7.206, 5.49, 2.668], [0.646, 4.614, 2.916], [5.194, 6.162, 8.19], [1.81, 7.819, 2.025], [0.176, 5.134, 7.691], [2.806, 3.919, 6.075], [2.738, 0.916, 6.889], [10.357, 7.549, 10.313], [10.765, 0.02, 3.652]], "O": [[8.237, 10.204, 10.43], [7.168, 1.237, 1.496], [5.28, 2.3, 10.631], [6.171, 8.016, 8.843], [2.013, 0.284, 8.69], [1.565, 7.668, 10.623], [4.347, 1.596, 8.258], [5.544, 6.87, 3.196], [9.85, 3.949, 6.494], [3.81, 1.962, 5.436], [9.553, 1.681, 4.275], [1.48, 8.584, 7.384], [6.646, 2.8, 6.886], [6.726, 8.399, 6.11], [6.947, 0.593, 5.644], [7.577, 3.708, 1.58], [4.225, 10.303, 6.132], [2.409, 5.509, 1.789], [6.257, 9.997, 3.75], [8.623, 6.526, 0.004], [5.189, 4.581, 1.955], [1.199, 3.572, 4.599], [1.147, 4.939, 9.614], [4.338, 4.36, 7.665], [7.374, 5.912, 7.601], [5.894, 2.191, 3.703], [0.673, 8.377, 4.975], [5.056, 10.51, 10.72], [9.278, 9.519, 3.893], [10.058, 8.879, 1.092], [0.209, 6.658, 2.672], [4.247, 6.534, 10.081], [9.278, 1.28, 7.081], [7.336, 1.935, 9.098], [9.349, 6.622, 5.543], [10.774, 9.518, 9.471], [10.538, 1.586, 10.063], [3.903, 1.559, 1.772], [1.421, 2.761, 7.19], [10.847, 3.602, 1.099], [2.137, 10.791, 0.408], [2.105, 2.699, 10.468], [2.953, 7.29, 3.896], [9.756, 6.691, 8.414], [1.488, 1.443, 2.898], [1.372, 9.767, 2.639], [7.038, 4.788, 4.586], [8.291, 7.208, 2.853], [3.733, 8.466, 1.354], [4.164, 7.461, 6.755], [9.504, 4.227, 3.329], [9.753, 4.011, 9.293], [3.825, 9.128, 8.956], [0.777, 0.455, 5.659], [6.382, 4.673, 9.633], [4.157, 4.682, 4.775], [6.657, 10.626, 8.079], [6.349, 8.49, 1.063], [9.945, 0.878, 1.784], [3.798, 10.363, 3.364], [1.746, 5.746, 6.511], [9.096, 9.362, 6.76]], "Sn": [[8.865, 2.456, 2.484], [2.334, 7.532, 5.851], [8.34, 7.568, 7.022], [5.543, 3.112, 8.707], [4.954, 8.4, 10.495], [10.065, 10.677, 0.091], [1.864, 9.261, 9.214], [5.709, 2.682, 1.735], [3.969, 5.657, 3.111], [5.195, 8.741, 2.724], [10.831, 2.367, 5.783], [5.08, 0.583, 4.623], [9.925, 7.643, 3.934], [6.76, 0.58, 10.514], [8.233, 5.316, 9.366], [5.287, 9.128, 7.344]], "W": [[0.408, 3.217, 10.313], [7.53, 1.184, 7.277], [2.6, 0.327, 2.151]], "Zn": [[7.76, 9.716, 5.039], [8.212, 8.27, 1.223], [0.057, 9.618, 6.496], [8.769, 4.74, 5.184], [5.744, 3.568, 5.146], [2.588, 5.82, 10.599]]}}, "structure_relaxed_by_dft": {"cubic_cell_side_angstrom": 10.878, "positions_angstrom": {"In": [[3.49, 1.071, 10.063], [7.21, 5.498, 2.644], [0.66, 4.596, 2.903], [5.194, 6.157, 8.194], [1.801, 7.815, 2.023], [0.183, 5.128, 7.684], [2.802, 3.923, 6.079], [2.738, 0.919, 6.885], [10.359, 7.532, 10.31], [10.759, 0.023, 3.661]], "O": [[8.246, 10.168, 10.473], [7.17, 1.231, 1.473], [5.264, 2.314, 10.612], [6.17, 8.018, 8.857], [2.004, 0.293, 8.679], [1.571, 7.67, 10.621], [4.348, 1.583, 8.244], [5.542, 6.868, 3.183], [9.833, 3.952, 6.499], [3.811, 1.976, 5.433], [9.539, 1.686, 4.275], [1.499, 8.603, 7.376], [6.649, 2.808, 6.884], [6.725, 8.396, 6.117], [6.943, 0.591, 5.649], [7.58, 3.708, 1.56], [4.229, 10.303, 6.137], [2.413, 5.5, 1.786], [6.254, 9.99, 3.759], [8.615, 6.516, 0.012], [5.178, 4.569, 1.952], [1.197, 3.571, 4.609], [1.131, 4.948, 9.62], [4.324, 4.358, 7.669], [7.37, 5.909, 7.602], [5.891, 2.174, 3.686], [0.668, 8.375, 4.974], [5.051, 10.508, 10.72], [9.272, 9.519, 3.886], [10.087, 8.86, 1.104], [0.218, 6.642, 2.679], [4.248, 6.528, 10.082], [9.287, 1.278, 7.08], [7.351, 1.942, 9.097], [9.342, 6.617, 5.536], [10.757, 9.499, 9.458], [10.52, 1.569, 10.059], [3.903, 1.549, 1.748], [1.405, 2.781, 7.21], [10.835, 3.566, 1.102], [2.108, 10.775, 0.39], [2.104, 2.701, 10.439], [2.956, 7.294, 3.896], [9.759, 6.69, 8.41], [1.49, 1.462, 2.887], [1.372, 9.766, 2.642], [7.035, 4.774, 4.551], [8.287, 7.218, 2.842], [3.723, 8.474, 1.358], [4.164, 7.464, 6.764], [9.513, 4.225, 3.318], [9.734, 3.993, 9.294], [3.823, 9.139, 8.964], [0.786, 0.464, 5.656], [6.377, 4.667, 9.624], [4.15, 4.681, 4.773], [6.655, 10.63, 8.11], [6.339, 8.485, 1.068], [9.939, 0.863, 1.793], [3.79, 10.37, 3.368], [1.752, 5.756, 6.508], [9.095, 9.362, 6.772]], "Sn": [[8.875, 2.461, 2.472], [2.337, 7.541, 5.848], [8.347, 7.56, 7.019], [5.538, 3.104, 8.692], [4.942, 8.397, 10.499], [10.086, 10.66, 0.102], [1.858, 9.269, 9.217], [5.709, 2.673, 1.717], [3.969, 5.655, 3.111], [5.188, 8.74, 2.727], [10.819, 2.371, 5.787], [5.073, 0.584, 4.621], [9.92, 7.64, 3.926], [6.768, 0.56, 10.485], [8.228, 5.307, 9.365], [5.289, 9.129, 7.352]], "W": [[0.397, 3.208, 10.294], [7.534, 1.188, 7.275], [2.589, 0.325, 2.14]], "Zn": [[7.766, 9.713, 5.043], [8.212, 8.299, 1.215], [0.058, 9.63, 6.502], [8.76, 4.73, 5.174], [5.739, 3.559, 5.137], [2.585, 5.811, 10.592]]}}, "run_times": ["r²SCAN response to a field in our DFT code, 4 runs (97 to 102 atoms): 30 to 36 s each on one H100."]}